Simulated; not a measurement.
{"formula": "C12H17NO5S", "space_group": "P-1", "property": "band gap", "method": {"name": "HSE06, without phonons or spin–orbit coupling, but for the values that name the coupling", "program": "dft", "known_error": "In our tests on crystals of molecules or rare-gas atoms, HSE06's gap was 2 to 4.6 eV narrower than our G₀W₀'s and 3.8 narrower than one measured band gap, though 0.3 above one edge of absorption."}, "notes": ["Coordinates of k are in the reciprocal axes of the conventional cell."], "structure": {"cell": {"a": 4.669, "b": 11.046, "c": 12.382, "alpha": 95.28, "beta": 99.64, "gamma": 92.25}, "sites": [["C", "2i", 0.0423, 0.1915, 0.2549], ["C", "2i", 0.025, 0.527, 0.2448], ["C", "2i", 0.0529, 0.0325, 0.6683], ["C", "2i", 0.1359, 0.5481, 0.1405], ["C", "2i", 0.1619, 0.049, 0.3908], ["C", "2i", 0.1746, 0.8906, 0.803], ["C", "2i", 0.2072, 0.161, 0.3518], ["C", "2i", 0.2247, 0.0028, 0.7645], ["C", "2i", 0.2474, 0.3578, 0.5119], ["C", "2i", 0.3194, 0.2044, 0.8782], ["C", "2i", 0.4514, 0.6924, 0.0814], ["C", "2i", 0.4601, 0.0942, 0.8241], ["H", "2i", 0.0363, 0.4294, 0.9243], ["H", "2i", 0.0581, 0.39, 0.7204], ["H", "2i", 0.0814, 0.2791, 0.2257], ["H", "2i", 0.0888, 0.1197, 0.6375], ["H", "2i", 0.1525, 0.543, 0.7724], ["H", "2i", 0.0824, 0.3993, 0.4562], ["H", "2i", 0.1413, 0.2983, 0.5601], ["H", "2i", 0.1502, 0.2365, 0.0193], ["H", "2i", 0.1628, 0.2382, 0.8133], ["H", "2i", 0.1981, 0.4974, 0.3056], ["H", "2i", 0.1598, 0.9116, 0.0779], ["H", "2i", 0.2424, 0.4695, 0.1083], ["H", "2i", 0.2919, 0.1042, 1.007], ["H", "2i", 0.2894, 0.026, 0.4666], ["H", "2i", 0.3059, 0.8668, 0.8778], ["H", "2i", 0.3942, 0.4266, 0.5645], ["H", "2i", 0.4223, 0.8709, 0.2373], ["O", "2i", 0.3516, 0.6498, 0.1663], ["O", "2i", 0.3413, 0.7942, 0.492], ["O", "2i", 0.3522, 0.9595, 0.096], ["O", "2i", 0.371, 0.6534, 0.9858], ["O", "2i", 0.4233, 0.6511, 0.6378], ["N", "2i", 0.1711, 0.165, 0.964], ["S", "2i", 0.4598, 0.2693, 0.433]], "relaxed_in": "r²SCAN+rVV10", "starting_structure": "a measured one from the Crystallography Open Database"}, "values": {"band_gap_eV": 5.0, "gap_type": "indirect, but nearly direct", "valence_top_at": "zone-boundary point k = (0.5, −0.5, 0)", "conduction_bottom_at": "zone-boundary point k = (0.5, 0, 0)", "least_direct_gap_eV": 5.02, "least_direct_gap_at": "zone-boundary point k = (0.5, 0, 0)", "band_gap_with_spin_orbit_eV": 5.0}, "ground_state": {"method": "r²SCAN+rVV10", "program": "dft", "energy_above_hull_meV_per_atom": 191, "band_gap_eV": 4.16, "magnetic_order": "none"}, "notes_on_the_results": {"notes": ["At their nearest, the two edges' k-points lie 0.29 Å⁻¹ apart.", "Spin–orbit coupling doesn't change the gap in r²SCAN on this structure, and so is taken not to change HSE06's.", "The remaining notes are on the crystal's structure and ground state.", "Its volume ends 7% smaller than in the measured structure from which it began. The calculation leaves out thermal and zero-point expansion."]}, "run_times": {"this_property": ["HSE06 single point with band energies (72 atoms, 12 k-points, bands at 5 k-points): 44 s on 32 vCPUs (Intel Xeon).", "r²SCAN single point, 2 runs (72 atoms): 19 s (16 k-points) and 35 s (72 k-points) on 16 vCPUs (Intel Xeon).", "r²SCAN single point with band energies, 3 runs (72 atoms, 16 k-points): from 17 s (bands at 15 k-points) to 72 s (bands at 75 k-points) on 16 vCPUs (Intel Xeon), summing to 2.0 min.", "r²SCAN+SOC single point with band energies (72 atoms, 16 k-points, with a search for the band edges over many further k-points): 58 s on 16 vCPUs (Intel Xeon).", "Together these used 86 vCPU-minutes.", "Of these, the runs added for a study of the band edges with spin–orbit coupling (methods run: r²SCAN, r²SCAN+SOC) used 62 vCPU-minutes.", "A calculation may also rest on runs that weren't added for it."]}}